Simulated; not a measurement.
{"formula": "Ca2PdAg6", "space_group": "C2/m", "property": "Bader charges", "method": {"name": "r²SCAN, with Bader's analysis of the density", "program": "our DFT code", "known_error": "In our tests on over 100 crystals, our DFT code's and VASP's mean charges of an element differed by 0.01 e in the median, and by about 0.3 e at most, in perchlorates, where our DFT code's match a calculation with all the electrons."}, "notes": ["Sites are numbered by element in the order of the structure's list, and are given only where an element's atoms differ by 0.05 e or more.", "A Bader charge is not an oxidation state: in a salt it's usually smaller, and in an alloy it also counts how the atoms share the space.", "Our own script averages the atoms' charges, and gives any maximum of the density on a bond between two like atoms of a non-metal or metalloid to those atoms.", "Electrons between the atoms, as in an electride, count as an atom's unless the density has a maximum there."], "structure": {"cell": {"a": 14.344, "b": 4.741, "c": 5.429, "beta": 101.46}, "sites": [["Ca", "4i", 0.4203, 0, 0.1951], ["Pd", "2a", 0, 0, 0], ["Ag", "4i", 0.0968, 0, 0.4742], ["Ag", "4i", 0.2006, 0, 0.0651], ["Ag", "4i", 0.296, 0, 0.6324]], "relaxed_in": "r²SCAN", "starting_structure": "a calculated one from the Alexandria database"}, "values": {"mean_charges_e": {"Ca": 1.36, "Pd": -0.88, "Ag": -0.31}, "charges_of_unlike_sites_e": {"Ag1": -0.38, "Ag2": -0.3, "Ag3": -0.24}, "mean_basin_volumes_Å3": {"Ca": 14.1, "Pd": 24.4, "Ag": 21.4}}, "ground_state": {"method": "r²SCAN", "program": "our DFT code", "energy_above_hull_meV_per_atom": 89, "magnetic_order": "none"}, "run_times": {"this_property": ["Our DFT code, r²SCAN single point with Bader charges (9 atoms, 540 k-points): 15 s on 16 vCPUs (AMD EPYC)."]}}